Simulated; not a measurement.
{"formula": "Ba2MgAu", "space_group": "Amm2", "property": "relaxed structure and formation energy", "method": {"name": "r²SCAN", "program": "dft", "known_error": "On alloys and other crystals with few anions or none in our tests, it missed measured formation enthalpies by 0.05 eV per atom and volumes by 1.5% on average. Its competing phases and elements may have used any of our builds. Put on one zero, their energies agreed within 0.13 meV per atom in nine of ten, but about one magnetic run in fifty ended in another state."}, "notes": ["A learned potential took the relaxation's first steps, and DFT finished it. No distortion of lower symmetry was looked for, except any that an order of spins or orbitals brings, so the crystal may be unstable against one.", "The values with spin–orbit coupling rest on a further run, with no atom moved. All the others leave it out.", "The hull is built from a list of measured and predicted phases of these elements, in the same method. Most of those were relaxed by a learned potential and then loosely by DFT, which in a few left the potential's cell as it was.", "In our tests the cohesive energies of 22 transition metals missed by 0.4 eV per atom on average, and a compound carries its elements' errors in proportion.", "The states at the Fermi level are averaged over about 0.1 eV.", "A label such as Ba1 counts that element's sites, in the structure's order.", "The formation energy is relative to bcc Ba, hcp Mg and fcc Au."], "caution": "Some of these results are doubtful; see the notes after them.", "values": {"formation_energy_eV_per_atom": -0.391, "energy_above_hull_meV_per_atom": 68, "cohesive_energy_eV_per_atom": 2.69, "band_gap_eV": 0.0, "states_at_fermi_level_per_eV_per_atom": 0.75, "unenhanced_sommerfeld_coefficient_mJ_per_K2_per_mol_of_atoms": 1.77, "density_g_per_cm3": 5.34, "volume_Å3_per_atom": 38.52, "magnetic_order": "none", "formation_energy_with_spin_orbit_eV_per_atom": -0.395, "band_gap_with_spin_orbit_eV": 0.0, "states_at_fermi_level_with_spin_orbit_per_eV_per_atom": 0.7, "dimensions_of_bonding": 3, "is_polar": true, "nearest_neighbours_Å": {"Mg–Au": 2.78, "Ba–Mg": 3.54, "Ba–Au": 3.55}, "neighbours": {"Ba1": "3 Mg (2 at 3.54 and 1 at 3.87 Å), 4 Au at 3.66 Å and 6 Ba (2 at 4.37 and 4 at 4.42 Å)", "Ba2": "3 Au (2 at 3.55 and 1 at 3.84 Å), 4 Mg at 3.67 Å and 6 Ba (2 at 4.37 and 4 at 4.42 Å)", "Mg": "2 Au at 2.78 Å (121° apart) and 7 Ba (2 at 3.54, 4 at 3.67 and 1 at 3.87 Å)", "Au": "2 Mg at 2.78 Å (121° apart) and 7 Ba (2 at 3.55, 4 at 3.66 and 1 at 3.84 Å)"}, "lowest_mixture_of_other_formulas": [{"formula": "Ba3Au", "space_group": "P6_322", "share_of_atoms": 0.5, "formation_energy_eV_per_atom": -0.436, "structure_is_from": "our own calculations"}, {"formula": "BaMg2Au", "space_group": "Cmcm", "share_of_atoms": 0.5, "formation_energy_eV_per_atom": -0.483, "structure_is_from": "OQMD"}], "energy_above_that_mixture_meV_per_atom": 68}, "structure": {"cell": {"a": 4.835, "b": 5.009, "c": 12.724}, "sites": [["Ba", "2a", 0, 0, 0], ["Ba", "2b", 0.5, 0, 0.2863], ["Mg", "2a", 0, 0, 0.6962], ["Au", "2b", 0.5, 0, 0.5881]], "relaxed_in": "r²SCAN", "before_relaxation": {"source": "a calculated one from the Alexandria database", "space_group": "Amm2", "cell": {"a": 4.865, "b": 4.966, "c": 12.898}, "sites": [["Ba", "2a", 0, 0, 0], ["Ba", "2b", 0.5, 0, 0.2852], ["Mg", "2a", 0, 0, 0.6983], ["Au", "2b", 0.5, 0, 0.5881]]}}, "notes_on_the_results": {"notes": ["Another structure of this formula, one from Alexandria in space group R3m, lies 25 meV per atom below the crystal. That structure has a formation energy of −0.416 eV per atom and 42.0 Å³ per atom, and is listed with 4 atoms in its primitive cell. On its own mesh of k-points, that structure's gap is zero in r²SCAN.", "No lower state came from starting with parallel or opposed spins."]}, "run_times": {"relaxation_and_ground_state": ["The learned potential PET-MAD, first guess at the structure, which DFT may not use (4 atoms): 9 s on 4 vCPUs (Intel Xeon).", "r²SCAN single point, 9 runs: from 6 s (4 atoms, 256 k-points, light settings) to 3.0 min (8 atoms, 100 k-points, spin-polarised, light settings) on 4 vCPUs, summing to 6.4 min.", "r²SCAN single point, 2 runs (8 atoms, spin-polarised, light settings): 45 s (120 k-points) and 46 s (128 k-points) on 16 vCPUs (Intel Xeon).", "r²SCAN relaxation (4 atoms, 256 k-points, 7 steps): 43 s on 4 vCPUs (Intel Xeon).", "r²SCAN relaxation (4 atoms, 1,440 k-points, 6 steps): 17 s on 16 vCPUs (AMD EPYC).", "r²SCAN single point with band energies (4 atoms, 270 k-points, bands at 250 k-points): 28 s on 4 vCPUs (Intel Xeon).", "r²SCAN single point with density of states (4 atoms, 864 k-points): 37 s on 4 vCPUs (Intel Xeon).", "r²SCAN+SOC single point with density of states (4 atoms, 864 k-points): 26 s on 16 vCPUs (AMD EPYC).", "Together these used 69 vCPU-minutes."]}}